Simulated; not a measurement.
{"formula": "YTiRuSi2", "space_group": "I-4m2", "property": "surface energy and work function", "of": {"face": "(1 0 1)", "terminations": ["Ti, with Si at 0.52 Å beneath it as cut", "Y, with Ru at 0.93 Å beneath it as cut"]}, "method": {"name": "r²SCAN on a slab", "program": "dft", "known_error": "In our r²SCAN tests, work functions were 0.2 eV too low on average and up to 0.7 (37 faces of 16 crystals), and five elements' mean surface energies within 21% of measurement; compounds' are untested."}, "notes": ["The surface stress is rough: in our test on one face of a metal, it went from 0.8 to 1.9 N/m with the mesh and the thickness.", "The cut breaks 17.4 Y–Si (3.06 Å), 13.1 Y–Ti (3.36 Å), 8.7 Ti–Ru (2.82 Å), 4.4 Ru–Si (2.49 Å), 4.4 Ti–Si (2.49 Å) and 4.4 Y–Ru (3.36 Å) bonds per nm², for the two new faces together.", "The slab's two sides differ, so its energy and stress are their means, and any pair of numbers is in the order of the terminations.", "The slab is bare and stoichiometric. A learned potential (PET-OMat) chose its cut and starting positions, from which r²SCAN relaxed it, with its middle held. A reconstruction may have been missed, and no other thickness was tried."], "values": {"mean_surface_energy_J_per_m2": 2.09, "work_function_eV": [3.2, 2.82], "mean_tensile_surface_stress_averaged_over_directions_N_per_m": 1.1, "outer_atoms_move_out_from_slab_middle_A": [{"Ti": -0.15}, {"Y": -0.25}]}, "structure": {"cell": {"a": 3.982, "c": 10.809}, "sites": [["Y", "2a", 0, 0, 0], ["Ti", "2c", 0, 0.5, 0.25], ["Ru", "2d", 0, 0.5, 0.75], ["Si", "4e", 0, 0, 0.3885]], "relaxed_in": "r²SCAN", "starting_structure": "a calculated one from the Alexandria database", "slab": {"atoms": 20, "thickness_A": 14.9, "surface_cell": {"a": 3.98, "b": 6.09, "gamma": 109.1}}}, "ground_state": {"method": "r²SCAN", "program": "dft", "energy_above_hull_meV_per_atom": 24, "magnetic_order": "none"}, "run_times": {"this_property": ["The learned potential PET-OMat, first guess at the structure, which DFT may not use (5 atoms): 8 s on 4 vCPUs (Intel Xeon).", "The learned potential PET-OMat, screening and relaxations of candidate slabs, 3 runs (at most 112 atoms): from 27 s (1 face) to 3.2 min (12 faces) on 16 vCPUs, summing to 4.2 min.", "r²SCAN relaxation in a fixed cell, 6 runs (cell with vacuum): from 24 s (15 atoms, 100 k-points, 5 steps) to 87 s (30 atoms, 50 k-points, 10 steps) on 16 vCPUs, summing to 4.3 min.", "r²SCAN single point, 8 runs: from 14 s (10 atoms, 1,200 k-points) to 64 s (30 atoms, 100 k-points, cell with vacuum) on 16 vCPUs, summing to 4.9 min.", "r²SCAN single point, 3 runs (5 atoms): from 79 s (2,352 k-points) to 2.1 min (2,340 k-points) on 4 vCPUs (Intel Xeon), summing to 5.3 min.", "Together these used 4.0 vCPU-hours.", "These runs were for 6 cuts of its faces together."]}}